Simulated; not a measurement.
{"formula": "Mn6GeSi", "space_group": "Amm2", "property": "relaxed structure and formation energy", "method": {"name": "r²SCAN", "program": "dft", "known_error": "On magnetic metals in our tests, it missed measured formation enthalpies by 0.08 eV per atom and volumes by 2% on average. Its competing phases and elements may have used any of our builds. Put on one zero, their energies agreed within 0.13 meV per atom in nine of ten, but about one magnetic run in fifty ended in another state."}, "notes": ["A learned potential took the relaxation's first steps, and DFT finished it. No distortion of lower symmetry was looked for, except any that an order of spins or orbitals brings, so the crystal may be unstable against one.", "The hull is built from a list of measured and predicted phases of these elements, in the same method. Most of those were relaxed by a learned potential and then loosely by DFT, which in a few left the potential's cell as it was.", "In our tests the cohesive energies of 22 transition metals missed by 0.4 eV per atom on average, and a compound carries its elements' errors in proportion.", "The states at the Fermi level are averaged over about 0.1 eV.", "A label such as Mn1 counts that element's sites, in the structure's order.", "r²SCAN can give a metal moments that are too large, or that the real one lacks, and can choose the wrong order.", "r²SCAN's large moments on Mn made several metals' volumes over 5% too large in our tests."], "caution": "Some of these results are doubtful; see the notes after them.", "values": {"formation_energy_eV_per_atom": -0.156, "energy_above_hull_meV_per_atom": 62, "cohesive_energy_eV_per_atom": 3.65, "band_gap_eV": 0.0, "states_at_fermi_level_per_eV_per_atom": 0.5, "unenhanced_sommerfeld_coefficient_mJ_per_K2_per_mol_of_atoms": 1.18, "density_g_per_cm3": 6.81, "volume_Å3_per_atom": 13.11, "magnetic_order": "ferrimagnetic", "kind_of_order_is_decided_in_this_method": true, "net_moment_μB_per_formula_unit": 4.99, "dimensions_of_bonding": 3, "is_polar": true, "nearest_neighbours_Å": {"Mn–Mn": 2.58, "Mn–Ge": 2.62, "Mn–Si": 2.62}, "neighbours": {"Mn1": "2 Ge at 2.62 Å, 8 Mn (6 at 2.63 and 2 at 2.67 Å) and 2 Si at 2.71 Å [anticuboctahedron]", "Mn2": "2 Si at 2.62 Å, 8 Mn (6 at 2.63 and 2 at 2.67 Å) and 2 Ge at 2.72 Å [anticuboctahedron]", "Mn3": "8 Mn at 2.58 to 2.71 Å, 2 Si at 2.62 Å and 2 Ge at 2.65 Å [anticuboctahedron]", "Mn4": "8 Mn at 2.62 to 2.71 Å, 2 Ge at 2.63 Å and 2 Si at 2.63 and 2.66 Å [anticuboctahedron]", "Ge": "12 Mn at 2.62 to 2.72 Å [anticuboctahedron]", "Si": "12 Mn at 2.62 to 2.71 Å [anticuboctahedron]"}, "shortest_distances_of_other_pairs_Å": {"Ge–Si": 3.69}, "lowest_mixture_of_other_formulas": [{"formula": "Mn3Si", "space_group": "I4/mmm", "share_of_atoms": 0.5, "formation_energy_eV_per_atom": -0.283, "structure_is_from": "our own calculations"}, {"formula": "Mn5Ge2", "space_group": "Ibam", "share_of_atoms": 0.292, "formation_energy_eV_per_atom": -0.169, "structure_is_from": "the Materials Project"}, {"formula": "Mn4Ge", "space_group": "I4/m", "share_of_atoms": 0.208, "formation_energy_eV_per_atom": -0.132, "structure_is_from": "our own calculations"}], "energy_above_that_mixture_meV_per_atom": 62}, "structure": {"cell": {"a": 4.348, "b": 5.241, "c": 9.203}, "sites": [["Mn", "2a", 0, 0, 0], ["Mn", "2b", 0.5, 0, 0.3232], ["Mn", "4d", 0, 0.2465, 0.7512], ["Mn", "4e", 0.5, 0.25, 0.5755], ["Ge", "2a", 0, 0, 0.5001], ["Si", "2b", 0.5, 0, 0.8236]], "relaxed_in": "r²SCAN", "before_relaxation": {"source": "a calculated one from the Alexandria database", "space_group": "Amm2", "cell": {"a": 4.031, "b": 5.703, "c": 8.136}, "sites": [["Mn", "2a", 0, 0, 0], ["Mn", "2b", 0.5, 0, 0.2413], ["Mn", "4d", 0, 0.238, 0.7407], ["Mn", "4e", 0.5, 0.2467, 0.5016], ["Ge", "2a", 0, 0, 0.4805], ["Si", "2b", 0.5, 0, 0.7613]]}}, "notes_on_the_results": {"notes": ["The crystal's relaxation moved far from the starting structure.", "The formation energy is relative to antiferromagnetic δ-Mn (lower in r²SCAN than its usual form), diamond Ge and diamond Si.", "Another structure of this formula, one built by analogy with a form of Ni₆GeSi, in space group P4/mmm, lies 19 meV per atom below the crystal. That structure has a formation energy of −0.175 eV per atom and 12.7 Å³ per atom, and is listed with 8 atoms in its primitive cell. On its own mesh of k-points, that structure's gap is zero in r²SCAN.", "A non-collinear magnetic order, of which none was calculated, is likely to be lower.", "The starting and relaxed structures are both distorted forms of one more symmetric crystal, but about different axes of it. So the two cells' axes are turned against each other, and their lengths and sites can't be compared one by one. The given structure, and any values by direction, are those of one domain of that distortion. A mixture of domains, or warmth, could average the distortion out."]}, "run_times": {"relaxation_and_ground_state": ["The learned potential PET-OMat, first guess at the structure, which DFT may not use (8 atoms): 8 s on 4 vCPUs (Intel Xeon).", "r²SCAN single point, 42 runs (8 atoms, spin-polarised): from 18 s (300 k-points, light settings) to 2.4 min (336 k-points, light settings) on 4 vCPUs (Intel Xeon), summing to 32 min.", "r²SCAN single point, 18 runs (spin-polarised): from 7 s (16 atoms, 168 k-points, light settings) to 21 s (16 atoms, 180 k-points, light settings) on 16 vCPUs, summing to 3.8 min.", "r²SCAN relaxation, 11 runs (spin-polarised): from 14 s (8 atoms, 360 k-points, 4 steps) to 93 s (16 atoms, 180 k-points, 8 steps) on 16 vCPUs, summing to 6.9 min.", "r²SCAN single point (8 atoms, 336 k-points, spin-polarised, light settings): 4.8 min on 16 vCPUs (AMD EPYC).", "r²SCAN single point with band energies (8 atoms, 840 k-points, bands at 609 k-points, spin-polarised): 80 s on 16 vCPUs (Intel Xeon).", "Together these used 6.6 vCPU-hours."]}}